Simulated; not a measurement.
{"formula": "CsScGeS4", "space_group": "P2_1/m", "property": "relaxed structure and formation energy", "method": {"name": "r²SCAN+rVV10", "program": "dft"}, "notes": ["A learned potential took the relaxation's first steps, and DFT finished it. No distortion of lower symmetry was looked for, except any that an order of spins or orbitals brings, so the crystal may be unstable against one.", "The hull is built from a list of measured and predicted phases of these elements, in the same method. Most of those were relaxed by a learned potential and then loosely by DFT, which in a few left the potential's cell as it was.", "In our tests the cohesive energies of 22 transition metals missed by 0.4 eV per atom on average, and a compound carries its elements' errors in proportion.", "A label such as S1 counts that element's sites, in the structure's order.", "The formation energy is relative to bcc Cs, hcp Sc (ferromagnetic in r²SCAN+rVV10, unlike the real metal; the moments lower that metal by about 40 meV per Sc atom), diamond Ge and orthorhombic S₈.", "Our list of phases has no other structure of this formula, so none was compared.", "The gap in r²SCAN+rVV10 is typically 20 to 30% too narrow, by our tests."], "structure": {"cell": {"a": 6.197, "b": 6.672, "c": 9.29, "beta": 109.74}, "sites": [["Cs", "2e", 0.2533, 0.25, 0.4466], ["Sc", "2e", 0.2832, 0.25, 0.9548], ["Ge", "2e", 0.7272, 0.25, 0.8464], ["S", "2e", 0.9282, 0.25, 0.694], ["S", "2e", 0.9727, 0.25, 0.0776], ["S", "4f", 0.4815, -0.0037, 0.8149]], "relaxed_in": "r²SCAN+rVV10", "before_relaxation": {"source": "a calculated one from the Alexandria database", "space_group": "P2_1/m", "cell": {"a": 6.314, "b": 6.798, "c": 9.465, "beta": 109.27}, "sites": [["Cs", "2e", 0.2433, 0.25, 0.4442], ["Sc", "2e", 0.2886, 0.25, 0.9561], ["Ge", "2e", 0.7365, 0.25, 0.8517], ["S", "2e", 0.9394, 0.25, 0.7018], ["S", "2e", 0.9823, 0.25, 0.0775], ["S", "4f", 0.4899, 0.0002, 0.8196]]}}, "values": {"formation_energy_eV_per_atom": -1.368, "energy_above_hull_meV_per_atom": 36, "cohesive_energy_eV_per_atom": 4.42, "band_gap_eV": 1.98, "gap_is_direct": false, "least_direct_gap_eV": 1.99, "density_g_per_cm3": 3.48, "volume_Å3_per_atom": 25.82, "magnetic_order": "none", "dimensions_of_bonding": 3, "is_polar": false, "nearest_neighbours_Å": {"Ge–S": 2.17, "Sc–S": 2.55, "Cs–S": 3.28}, "neighbours": {"Cs": "9 S at 3.28 to 4.03 Å and 1 Ge at 3.88 Å [2 more S at 4.68 Å]", "Sc": "6 S (1 at 2.55, 3 at 2.67 and 2 at 2.70 Å) [ScS₆ trigonal prism]", "Ge": "4 S (1 at 2.17, 1 at 2.18 and 2 at 2.23 Å) [GeS₄ tetrahedron, angles 99 to 115°]", "S1": "1 Ge at 2.18 Å, 1 Sc at 2.67 Å (Ge–S–Sc 83°) and 4 Cs (1 at 3.53, 2 at 3.62 and 1 at 4.03 Å)", "S2": "1 Ge at 2.17 Å, 1 Sc at 2.55 Å (Ge–S–Sc 87°) and 1 Cs at 3.28 Å", "S3": "1 Ge at 2.23 Å, 2 Sc at 2.67 and 2.70 Å and 2 Cs at 3.65 and 3.74 Å"}, "shortest_distances_of_other_pairs_Å": {"Sc–Ge": 3.23}, "lowest_mixture_of_other_formulas": [{"formula": "Cs2Ge2S5", "space_group": "C2/c", "share_of_atoms": 0.551, "formation_energy_eV_per_atom": -0.951, "structure_is_from": "the Materials Project"}, {"formula": "CsSc7S11", "space_group": "Cmce", "share_of_atoms": 0.388, "formation_energy_eV_per_atom": -2.207, "structure_is_by_analogy": true}, {"formula": "GeS2", "space_group": "I-42d", "share_of_atoms": 0.061, "formation_energy_eV_per_atom": -0.399, "structure_is_from": "the Materials Project"}], "energy_above_that_mixture_meV_per_atom": 36}, "notes_on_the_results": {"notes": ["Through its 6 S, Sc shares edges with 2 Sc and 2 Ge, and corners with 2 Ge. Through its 4 S, Ge shares edges with 2 Sc, and corners with 2 Sc. That count leaves out Cs.", "No moments survive from a start with parallel spins.", "The band gap is indirect, from a point near k = (0.29, 0, −0.25) to the zone-boundary point k = (0.5, 0, −0.5). At their nearest, the two edges' k-points lie 0.24 Å⁻¹ apart. The least direct gap lies at the zone-boundary point k = (0.5, 0, −0.5). Here k is in the reciprocal axes of the conventional cell."], "on_the_method": {"known_error": "On compounds with a large volume per atom in our tests, it missed measured formation enthalpies by 0.06 eV per atom and volumes by 1.7% on average. Its competing phases and elements may have used any of our builds. Put on one zero, their energies agreed within 0.13 meV per atom in nine of ten, but about one magnetic run in fifty ended in another state."}}, "run_times": {"relaxation_and_ground_state": ["The learned potential PET-MAD, first guess at the structure, which DFT may not use (14 atoms): 9 s on 4 vCPUs (Intel Xeon).", "r²SCAN+rVV10 single point (14 atoms, 24 k-points, spin-polarised): 14 s on 4 vCPUs (Intel Xeon).", "r²SCAN+rVV10 single point (14 atoms, 120 k-points): 15 s on 16 vCPUs (Intel Xeon).", "r²SCAN+rVV10 relaxation (14 atoms, 24 k-points, 6 steps): 10 s on 16 vCPUs (Intel Xeon).", "r²SCAN+rVV10 single point with band energies, 2 runs (14 atoms, 24 k-points): 9 s (bands at 28 k-points) and 25 s (bands at 88 k-points) on 16 vCPUs (Intel Xeon).", "Together these used 17 vCPU-minutes."]}}